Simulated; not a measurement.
{"formula": "Tl4I3Br", "space_group": "P2/c", "property": "Bader charges", "method": {"name": "r²SCAN+rVV10, with Bader's analysis of the density", "program": "our DFT code", "known_error": "In our tests on over 100 crystals, our DFT code's and VASP's mean charges of an element differed by 0.01 e in the median, and by about 0.3 e at most, in perchlorates, where our DFT code's match a calculation with all the electrons."}, "notes": ["A Bader charge is not an oxidation state: in a salt it's usually smaller, and in an alloy it also counts how the atoms share the space.", "Our own script averages the atoms' charges, and gives any maximum of the density on a bond between two like atoms of a non-metal or metalloid to those atoms.", "The values leave out spin–orbit coupling.", "The remaining notes are on the crystal's structure and ground state.", "Without spin–orbit coupling, the gap in r²SCAN+rVV10 of a halide of Tl or Pb is typically about 10% too narrow.", "With spin–orbit coupling a gap in r²SCAN+rVV10 is usually too narrow, so it needn't be nearer the real one than the gap without."], "structure": {"cell": {"a": 8.402, "b": 9.72, "c": 8.421, "beta": 109.5}, "sites": [["Tl", "4g", 0.2558, 0.1344, 0.0087], ["Tl", "4g", 0.2635, 0.3798, 0.4975], ["I", "2e", 0, 0.1219, 0.25], ["I", "2e", 0, 0.6232, 0.25], ["I", "2f", 0.5, 0.8763, 0.25], ["Br", "2f", 0.5, 0.3792, 0.25]], "relaxed_in": "r²SCAN+rVV10", "starting_structure": "a calculated one from the Alexandria database"}, "values": {"mean_charges_e": {"Tl": 0.61, "I": -0.59, "Br": -0.68}, "mean_basin_volumes_Å3": {"Tl": 33.6, "I": 49.9, "Br": 40.1}}, "ground_state": {"method": "r²SCAN+rVV10", "program": "our DFT code", "energy_above_hull_meV_per_atom": 28, "magnetic_order": "none"}, "run_times": {"this_property": ["Our DFT code, r²SCAN+rVV10 single point with Bader charges (16 atoms, 60 k-points): 28 s on 16 vCPUs (AMD EPYC)."]}}